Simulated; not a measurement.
{"title": "Selective deposition: H₂ [hydrogen] on what RuCpEt(CO)₂ [dicarbonyl(cyclopentadienyl)(ethyl)ruthenium] leaves on TiN(111), with a full layer of O in the places of the next N, and H on one O in three", "notation": "A star marks what is bound to the surface. Cp is cyclopentadienyl, Et is ethyl and CO is carbonyl. Where an atom is called the face's, it may be the fragment's.", "series": [{"series": "Selective deposition: H₂ [hydrogen] on what RuCpEt(CO)₂ [dicarbonyl(cyclopentadienyl)(ethyl)ruthenium] leaves on each surface", "what_changes": "the surface"}, {"series": "Selective deposition: H₂ [hydrogen] on what each precursor leaves on TiN(111), with a full layer of O in the places of the next N, and H on one O in three", "what_changes": "the precursor"}, {"series": "Selective deposition: each co-reactant on what RuCpEt(CO)₂ [dicarbonyl(cyclopentadienyl)(ethyl)ruthenium] leaves on TiN(111), with a full layer of O in the places of the next N, and H on one O in three", "what_changes": "the co-reactant"}], "method": {"slab": "The slab was cut from the bulk crystal, with 7 atomic layers, of which 4 are Ti. The lowest 3 are held at the bulk's places. A held layer of O covers its back. It carries the product of the fastest first reaction that was found, O–H* + RuCpEt(CO)₂ → O–RuEt(CO)₂* + CpH. For this record DFT relaxed all but the 48 held atoms of the slab's 123 (RuTi₄₈C₄H₈N₃₆O₂₆), in a periodic cell of 10.35 by 10.35 Å at 120° (0.93 nm²) that is 27.5 Å high.", "dft": "Plane-wave PAW DFT, with a cutoff of 540 eV (around which the plane waves fade out), a 3×3 mesh of k-points shifted from Γ by 0.5 and 0.5 of a step, Gaussian smearing of 0.2 eV and a dipole correction. Each gas is one molecule in a box, at the same cutoff. Structures were converged on r²SCAN+rVV10's own forces, to 0.03 eV/Å unless a doubt says otherwise, by our optimiser, in which a learned potential only chooses the next point. Each energy is then a single point with a search for lower electronic states, magnetic ones included. The values in optB88-vdW, rev-vdW-DF2 and RPBE are such single points on r²SCAN+rVV10's structures, and not those methods' own minima or saddles. RPBE has no dispersion term, so can put a state that dispersion binds, as it does a large adsorbed molecule, far too high.", "search_for_poses": "The bound state is the lowest unreacted one that the searches for reactions met, so only places near the reacting sites were tried.", "search_for_reactions": "The sorts of reaction were chosen by rule, from the molecule's groups and the face's sites. Each was searched with the potential PET-MAD (PET-MAD-S 1.6, learned from r²SCAN without spin), with D3(BJ) added, from many docked starts at a few sites of each kind, by climbing from half-made bonds and by driving them. DFT followed the likeliest paths of the likeliest sorts, going by their tops and by how firmly their products are held. A product is its own path's, and a lower one may lie at another site. A saddle has a negative curvature in DFT, and was followed down on both sides. No barrier was searched for between the gas, the bound state and a path's own start. A lower path, or another reaction altogether, may exist.", "warnings": "The optimiser's points go through the program's interface for dynamics, which can warn of a trajectory's energy whenever the search jumps to an unrelated structure. A real change of electronic state at a given structure shows against its single point, and is then listed as a doubt.", "states": "All of these are r²SCAN+rVV10's, unless a key names another method. An atom's number is its place in the cell, and a bonded neighbour is any atom within about 1.3 times the sum of the covalent radii, which at a saddle can be a mere contact. Energies count from the surface before the step, with any arriving gas far away. An imaginary wavenumber is from DFT's curvature along a direction that the optimiser's model gave, so its size is a lower limit. Atoms' moments are Hirshfeld's. Where a molecule has no bound empty level, its LUMO is a state of its box. The dipole is the whole cell's, and is positive where its positive end is on top. Lists of vibrations hold the other atoms still, and so can give a smaller imaginary one. Positions are those of the molecule and the atoms that hold it, with the vacuum along +z."}, "known_errors": ["This method's transition states missed our check against measurements: r²SCAN+rVV10 put 18 of 19, mostly of small molecules on silicon and metals, lower against the gas than experiments do, and was off by 0.38 eV on average (76% of their mean size, or 3.7 decades in a rate at 250 °C), and rev-vdW-DF2 by 0.30 eV (59%). A second check judged r²SCAN+rVV10's mean errors by pass marks that we fixed beforehand. Its measurements are mostly of small molecules, and its desorptions mostly of weakly bound ones, near 200 K. The 55 free-energy barriers to desorption from metals were 22% off, mostly too high, which passes, but is no better than guessing one value for all (rev-vdW-DF2 was 30% off, mostly too low, and misses). Without Au and Ag r²SCAN+rVV10's error is 32%, which would miss. The 31 on bare oxides and graphite were 18% off, which passes (rev-vdW-DF2 was 29% off, and misses). The 20 prefactors of desorption were 1.5 decades off, mostly too high, which only just passes, but is no better than guessing one value for all. The 16 free-energy barriers to a first reaction on metals were 26% off, mostly too low, which misses (rev-vdW-DF2 was 26% off, mostly too low, and misses). The 14 free-energy barriers to a layer's decomposition on metals were 51% off, mostly too high, which misses, and is no better than guessing one value for all (rev-vdW-DF2 was 50% off, and misses). The worst was four times too high, in a perfect layer that left its fragments no free site, and 3 more layers gave no value. The 10 chances that a precursor reacts at a collision were 4.2 decades off, too high in 8, which misses, and is no better than guessing one value for all (rev-vdW-DF2 was 4.0 decades off, too high in 8, and misses). About half of those references are our estimates from the dose that saturates a face, whereas the calculation is for its best site. The 12 chances that H₂ or CH₄ reacts at a collision with a metal were 1.6 decades off, too high in 12, which passes (rev-vdW-DF2 was 1.0 decades off, too high in 10, and passes). The 43 full layers' densities were 27% off, which misses. On metals the outcome was right for 42 of 43 molecules that react on heating, and 18 of 27 that leave whole, which misses. Another 5 of its slowest cases hadn't ended. No rate was checked for a precursor of Mo, Ru or Hf, on a native oxide, or for any precursor on a layer.", "In r²SCAN+rVV10, 39 bound states moved by 0.02 eV on average (1% of the binding), and by 0.2 eV at most. The tops of 34 fastest reactions moved by 0.11 eV (11% of the barrier): four were lower by 0.1 to 0.5 eV, and three were higher, the worst by 0.8 and 1.2 eV. Once a slower reaction's top fell by 0.5 eV, which made it the fastest. Both searches share their potentials and their rules for sites, so they can miss the same path.", "Outside the rates, energies are electronic ones, extrapolated to no smearing, with no zero-point, thermal or entropy terms and no spin–orbit coupling. They hold for this slab and coverage, and the slab's size wasn't varied for this case.", "The face is one ideal slab, without steps, defects or impurities other than any that its description names, and it carries one such molecule in each cell.", "These are calculated steps on ideal slabs, and no forecast of whether or where a film grows, even where the methods agree. A rule that we built on such steps called 22 of 50 published cases of selective deposition rightly (44%), where always saying “no selectivity” gets 25.", "Our oxidised TiN ends in a closed, ordered layer, in which each O is bonded to three Ti, with no terminal OH or open Ti. In r²SCAN+rVV10 at 250 °C, eight inhibitors reacted 3 to 26 decades more slowly on it than on our amorphous TiO₂, so a real, disordered oxide on TiN may be far more reactive."], "binding": {"value": {"quantity": "adsorption energy, which is negative where it binds. With its sign turned it's the barrier to desorption, if none lies in the way of adsorption", "eV": {"r²SCAN+rVV10": -0.11, "optB88-vdW": -0.14, "rev-vdW-DF2": -0.11, "RPBE": 0.03}, "agreement": "The slab's 3 methods with dispersion agree on the sign, and span 0.03 eV, or 27% of r²SCAN+rVV10's value."}, "held_by": "no bond or hydrogen bond, going by distances", "shortest_distances_Å": {"its H to the face's H": 2.2}, "states": {"the surface alone": {"bonded_neighbours_Å": {"H88": "O87 0.96"}, "bader_charges_e": {"H88": 0.61}, "work_function_eV": 4.26, "dipole_e_Å": 0.86}, "the free molecule": {"bonded_neighbours_Å": {"H124": "H125 0.74", "H125": "H124 0.74"}, "bader_charges_e": {"H124": 0.0, "H125": 0.0}, "homo_lumo_gap_eV": {"r²SCAN+rVV10": 10.91}}, "the bound molecule": {"bonded_neighbours_Å": {"H88": "O87 0.96", "H124": "H125 0.75", "H125": "H124 0.75"}, "bader_charges_e": {"H88": 0.62, "H124": 0.02, "H125": -0.02, "sum over the atoms from the gas": 0.01}, "work_function_eV": 4.25, "dipole_e_Å": 0.86}}, "vibrations": {"method": "r²SCAN+rVV10, harmonic, with imaginary wavenumbers written as negative", "moving_atoms": "H2", "zero_point_energy_less_the_reactants_eV": 0.06, "wavenumbers_per_cm": [4350, 431, 221, 216, 129, 95]}, "positions_Å": "O87 -5.17 11.94 15.38; H88 -5.15 11.96 16.35; H124 -3.47 12.66 17.58; H125 -3.83 12.35 18.16"}, "reactions": [{"sort": "transfer of its hydrogen to the fragment's Et", "equation": "RuEt(CO)₂* + H₂ → RuH(CO)₂* + C₂H₆", "reacting_bonds": {"where_the_path's_search_began": "at the grafted Ru, with the molecule's hydrogen going straight to the Et", "bonds_to_form": ["H125–C114", "Ru112–H124"], "bonds_to_break": ["H124–H125", "Ru112–C114"]}, "outcome": "One saddle was found on the path.", "values": [{"quantity": "barrier, from the bound molecule to the highest saddle", "eV": {"r²SCAN+rVV10": 1.25, "optB88-vdW": 1.36, "rev-vdW-DF2": 1.27, "RPBE": 1.28}, "agreement": "The slab's 3 methods with dispersion span 0.11 eV, or 9% of r²SCAN+rVV10's value."}, {"quantity": "energy of the highest saddle, from the reactants apart", "eV": {"r²SCAN+rVV10": 1.14, "optB88-vdW": 1.22, "rev-vdW-DF2": 1.17, "RPBE": 1.31}, "agreement": "The slab's 3 methods with dispersion agree on the sign, and span 0.08 eV, or 7% of r²SCAN+rVV10's value. RPBE, without dispersion, has the same sign as r²SCAN+rVV10."}, {"quantity": "reaction energy with all the products on the surface, from the reactants apart", "eV": {"r²SCAN+rVV10": 0.84, "optB88-vdW": 0.88, "rev-vdW-DF2": 0.89, "RPBE": 0.96}, "agreement": "The slab's 3 methods with dispersion agree on the sign, and span 0.05 eV, or 6% of r²SCAN+rVV10's value. RPBE, without dispersion, has the same sign as r²SCAN+rVV10."}, {"quantity": "reaction energy with the by-product in the gas, from the reactants apart", "eV": {"r²SCAN+rVV10": 1.02, "optB88-vdW": 1.26, "rev-vdW-DF2": 1.24, "RPBE": 0.42}, "agreement": "The slab's 3 methods with dispersion agree on the sign, and span 0.24 eV, or 24% of r²SCAN+rVV10's value. RPBE, without dispersion, has the same sign as r²SCAN+rVV10."}, {"quantity": "desorption energy of the by-product, which includes the surface's relaxation afterwards, with no barrier searched for", "eV": {"r²SCAN+rVV10": 0.18, "optB88-vdW": 0.38, "rev-vdW-DF2": 0.35, "RPBE": -0.54}, "agreement": "The slab's 3 methods with dispersion agree on the sign, and span 0.20 eV, or 111% of r²SCAN+rVV10's value. RPBE, without dispersion, has the opposite sign to r²SCAN+rVV10."}], "states": [{"state": "the path's start", "is": "a minimum", "energy_eV": 0.48, "lengths_Å": {"H125–C114": 2.38, "Ru112–H124": 1.96, "H124–H125": 0.8, "Ru112–C114": 2.12}, "other_bonds_since_the_reactants": "Ru112–H125 formed, and O86–Ru112 parted"}, {"state": "the saddle", "is": "a saddle", "energy_eV": 1.14, "lengths_Å": {"H125–C114": 1.44, "Ru112–H124": 1.67, "H124–H125": 1.17, "Ru112–C114": 2.27}, "angles_deg": {"H124–H125–C114": 165, "Ru112–C114–H125": 46, "H125–H124–Ru112": 68, "C114–Ru112–H124": 80}, "imaginary_wavenumber_per_cm": 994, "bonded_neighbours_Å": {"Ru112": "H125 1.64, H124 1.67, C122 1.82, C120 1.96, C114 2.27, O85 2.25, O90 2.26", "C114": "H118 1.09, H119 1.10, C113 1.51, Ru112 2.27", "H124": "Ru112 1.67", "H125": "Ru112 1.64"}, "bader_charges_e": {"Ru112": 1.0, "C114": -0.16, "H124": -0.13, "H125": 0.14}, "work_function_eV": 3.62, "dipole_e_Å": 1.18, "other_bonds_since_the_reactants": "O86–Ru112 parted"}, {"state": "the path's end", "is": "a minimum", "energy_eV": 0.84, "lengths_Å": {"H125–C114": 1.15, "Ru112–H124": 1.61, "H124–H125": 1.94, "Ru112–C114": 2.61}, "bonded_neighbours_Å": {"Ru112": "H124 1.61, H125 1.82, C122 1.81, C120 2.00, O90 2.13, O85 2.34", "C114": "H118 1.09, H119 1.09, H125 1.15, C113 1.51", "H124": "Ru112 1.61", "H125": "C114 1.15, Ru112 1.82"}, "bader_charges_e": {"Ru112": 0.97, "C114": -0.01, "H124": -0.17, "H125": -0.04}, "work_function_eV": 3.74, "dipole_e_Å": 1.12, "other_bonds_since_the_reactants": "Ru112–H125 formed, and O86–Ru112 parted"}, {"state": "the surface after the step", "is": "a minimum", "lengths_Å": {"Ru112–H124": 1.67}, "bonded_neighbours_Å": {"Ru112": "H124 1.67, C122 1.83, C120 1.93, O85 2.18", "H124": "Ru112 1.67"}, "bader_charges_e": {"Ru112": 0.79, "H124": -0.3}, "moments_muB": {"cell": 0.99, "Ru112": 0.99, "H124": 0.0}, "work_function_eV": 5.41, "dipole_e_Å": 0.26, "other_bonds_since_the_reactants": "O86–Ru112 and O90–Ru112 parted"}, {"state": "the leaving gas", "is": "a molecule of C₂H₆", "lengths_Å": {"H125–C114": 1.09}, "bonded_neighbours_Å": {"C114": "H125 1.09, H119 1.09, H118 1.09, C113 1.52", "H125": "C114 1.09"}, "bader_charges_e": {"C114": 0.06, "H125": -0.02}, "homo_lumo_gap_eV": {"r²SCAN+rVV10": 8.37}}], "vibrations_at_its_top": {"method": "r²SCAN+rVV10, harmonic, with imaginary wavenumbers written as negative", "moving_atoms": "C2H7ORu", "zero_point_energy_less_the_reactants_eV": 0.13, "wavenumbers_per_cm": [3128, 3110, 3088, 3009, 2999, 2080, 1925, 1487, 1480, 1463, 1404, 1264, 1225, 1081, 1004, 980, 880, 831, 737, 677, 506, 487, 443, 400, 322, 276, 249, 210, 183, 137, 120, 44, -990]}, "positions_Å": {"the saddle": "O85 -2.50 7.49 15.38; O90 -0.06 8.89 15.37; Ru112 -1.31 8.24 17.14; C113 -3.85 6.67 18.08; C114 -2.86 7.64 18.69; H115 -4.46 6.22 18.88; H116 -3.36 5.87 17.53; H117 -4.53 7.17 17.39; H118 -2.17 7.17 19.39; H119 -3.38 8.40 19.28; C120 -0.37 6.56 17.54; C122 -0.28 9.12 18.37; H124 -2.30 9.58 17.09; H125 -2.67 8.81 17.88", "the surface after the step": "O85 -2.58 7.45 15.30; Ru112 -2.26 7.39 17.46; C120 -1.52 5.62 17.63; C122 -2.12 7.72 19.25; H124 -2.83 8.96 17.47"}}], "rates": {"about": "Rates are by transition-state theory, from each named method's energies on r²SCAN+rVV10's structures, with a value for each temperature. The spread is the range of the methods' logarithms. rev-vdW-DF2 and optB88-vdW are close kin, so their agreement shows little. Gases are ideal, with their translation, rigid rotation, symmetry number and spin. Calculated vibrations are r²SCAN+rVV10's harmonic ones, of the whole molecule and of the surface's light atoms that it engages. A small imaginary one counts as real, and any under 50 cm⁻¹ is raised to that. Every site is taken to cover 0.2 nm², to match the calculated one, to ignore its neighbours and to trap each molecule that strikes it while it's empty. Desorption follows from that by detailed balance. “At once” marks a constant over kT/h, about 10¹³ s⁻¹, where this theory fails and no spread is given. A reaction's rate is how fast an unreacted site is converted for good, if that were its only reaction. A product can fall back until its by-product leaves, or until a further step uses it up, which is assumed to take a second. Only the time that a site spends unreacted is counted, so a rate can exceed that step's. The rate includes the wait for a molecule, so it can't exceed the collisions, and methods that all reach that limit may still differ on the barrier. Tunnelling, other conformers and a weakly bound molecule's free gliding are left out, so the spread isn't the whole error. These are single steps on an ideal face, and not rates of growth.", "celsius": [150, 250, 350, 450], "log10_collisions_with_a_site_per_second": [5.3, 5.2, 5.2, 5.1], "the_whole_molecule": {"vibrations": "calculated", "entropy_of_adsorption_J_per_mol_K_at_250_C_and_1_bar": -78, "desorption": {"log10_prefactor_per_second_at_250_C": 13.0, "arrhenius_activation_energy_eV_at_250_C": {"r²SCAN+rVV10": 0.01, "rev-vdW-DF2": 0.01, "optB88-vdW": 0.04}, "log10_rate_constant_per_second": {"r²SCAN+rVV10": [12.9, 12.9, 12.9, 12.9], "rev-vdW-DF2": [12.9, 12.9, 12.9, 12.9], "optB88-vdW": [12.5, 12.6, 12.7, 12.7], "spread": [0.4, 0.3, 0.2, 0.2]}}, "log10_share_of_sites_taken_if_it_did_not_react": {"r²SCAN+rVV10": [-7.6, -7.7, -7.7, -7.8], "rev-vdW-DF2": [-7.6, -7.7, -7.7, -7.8], "optB88-vdW": [-7.3, -7.4, -7.5, -7.6], "spread": [0.3, 0.3, 0.2, 0.2]}}, "reactions": [{"equation": "RuEt(CO)₂* + H₂ → RuH(CO)₂* + C₂H₆", "vibrations": "calculated", "over_its_transition_state_from_the_bound_molecule": {"log10_prefactor_per_second_at_250_C": 10.8, "arrhenius_activation_energy_eV_at_250_C": {"r²SCAN+rVV10": 1.24, "rev-vdW-DF2": 1.26, "optB88-vdW": 1.35}, "log10_rate_constant_per_second": {"r²SCAN+rVV10": [-3.9, -1.1, 0.8, 2.2], "rev-vdW-DF2": [-4.2, -1.4, 0.6, 2.0], "optB88-vdW": [-5.2, -2.2, -0.1, 1.4], "spread": [1.3, 1.1, 0.9, 0.8]}}, "log10_reverse_rate_constant_per_second": {"r²SCAN+rVV10": [10.1, 10.6, 10.9, 11.2], "rev-vdW-DF2": [10.3, 10.8, 11.1, 11.3], "optB88-vdW": [9.5, 10.2, 10.6, 10.9], "spread": [0.8, 0.6, 0.5, 0.4]}, "desorption_of_its_by_product": {"log10_rate_constant_per_second": {"r²SCAN+rVV10": ["at once", "at once", "at once", "at once"], "rev-vdW-DF2": [12.8, "at once", "at once", "at once"], "optB88-vdW": [12.5, "at once", "at once", "at once"]}}, "log10_chance_that_a_colliding_molecule_reacts_before_it_leaves": {"r²SCAN+rVV10": [-16.8, -14.0, -12.1, -10.7], "rev-vdW-DF2": [-17.1, -14.3, -12.3, -10.9], "optB88-vdW": [-17.8, -14.8, -12.8, -11.3], "spread": [1.0, 0.8, 0.7, 0.6]}, "log10_rate_per_site_per_second": {"r²SCAN+rVV10": [-11.5, -8.8, -7.0, -5.6], "rev-vdW-DF2": [-11.8, -9.1, -7.2, -5.8], "optB88-vdW": [-12.5, -9.6, -7.6, -6.2], "spread": [1.0, 0.8, 0.6, 0.6]}}]}, "run_times": ["r²SCAN+rVV10 relaxation, with the learned potential PET-MAD choosing the steps, 5 runs (117 to 125 atoms): 250 to 1,237 s each on 16 vCPUs (AMD EPYC, Intel Xeon).", "r²SCAN+rVV10 single point, with a search for lower electronic states, 8 runs (117 to 125 atoms): 688 to 2,867 s each on 16 vCPUs (AMD EPYC, Intel Xeon).", "r²SCAN+rVV10 relaxation of a molecule in the DFT code, with the learned potential PET-MAD choosing the steps, 2 runs (2 to 8 atoms): 13 to 91 s each on 8 vCPUs (AMD EPYC, Intel Xeon).", "r²SCAN+rVV10 single point of a molecule in the DFT code, with a search for lower electronic states, 2 runs (2 to 8 atoms): 18 to 75 s each on 8 vCPUs (AMD EPYC, Intel Xeon).", "search for the step's paths with the learned potential PET-MAD and D3(BJ) (125 atoms): 3,830 s on 16 vCPUs (AMD EPYC).", "r²SCAN+rVV10 search for saddles and their ends in the DFT code, with the learned potential PET-MAD choosing the steps (125 atoms): 1,503 s on 32 vCPUs (AMD EPYC).", "r²SCAN+rVV10 relaxation, with the learned potential PET-MAD choosing the steps (117 atoms): 1,454 s on 32 vCPUs (Intel Xeon).", "r²SCAN+rVV10 single point, with a search for lower electronic states (117 atoms): 443 s on 32 vCPUs (Intel Xeon).", "anneals by molecular dynamics, and relaxations with a learned potential, and not DFT (117 atoms): 68 s on one shared H100.", "rev-vdW-DF2 single point of a molecule in the DFT code, with a search for lower electronic states, 2 runs (2 to 8 atoms): 10 to 43 s each on 8 vCPUs (AMD EPYC, Intel Xeon).", "optB88-vdW single point of a molecule in the DFT code, with a search for lower electronic states, 2 runs (2 to 8 atoms): 10 to 41 s each on 8 vCPUs (AMD EPYC, Intel Xeon).", "RPBE single point of a molecule in the DFT code, with a search for lower electronic states, 2 runs (2 to 8 atoms): 6 to 25 s each on 8 vCPUs (AMD EPYC, Intel Xeon).", "rev-vdW-DF2 single point, with a search for lower electronic states (123 atoms): 473 s on 16 vCPUs (AMD EPYC).", "optB88-vdW single point, with a search for lower electronic states (123 atoms): 403 s on 16 vCPUs (AMD EPYC).", "RPBE single point, with a search for lower electronic states (123 atoms): 490 s on 16 vCPUs (AMD EPYC).", "rev-vdW-DF2 single points on 4 structures in the DFT code, with a search for lower electronic states (125 atoms): 987 s on 32 vCPUs (AMD EPYC).", "optB88-vdW single points on 4 structures in the DFT code, with a search for lower electronic states (125 atoms): 1,139 s on 32 vCPUs (AMD EPYC).", "RPBE single points on 4 structures in the DFT code, with a search for lower electronic states (125 atoms): 1,416 s on 32 vCPUs (Intel Xeon).", "r²SCAN+rVV10 force constants by finite differences in the DFT code, 6 runs (123 to 125 atoms): 1,165 to 7,185 s each on 16 vCPUs (AMD EPYC, Intel Xeon).", "r²SCAN+rVV10 force constants by finite differences in the DFT code, 2 runs (2 to 8 atoms): 25 to 487 s each on 8 vCPUs (AMD EPYC, Intel Xeon).", "r²SCAN+rVV10 force constants by finite differences in the DFT code (117 atoms): 846 s on 32 vCPUs (Intel Xeon)."]}